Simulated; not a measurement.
{"formula": "La2ZnPtO6", "space_group": "P2_1/c", "property": "electric field gradients and quadrupole couplings", "method": {"name": "r²SCAN", "program": "dft", "known_error": "In our tests on 74 crystals, 83 quadrupole couplings of various elements lay typically 10% from the measured ones, and within 25% four times in five, though small ones can be far off."}, "notes": ["The gradients are for atoms at rest. Vzz is the tensor's principal value of largest size. A coupling is the size of eQVzz/h, for the isotope's tabulated quadrupole moment Q (Stone, IAEA, INDC(NDS)-0833, 2021). A site's number counts its element's sites in the structure's order.", "Spin–orbit coupling is left out, which can move the gradients at and beside Pt. In our tests it moved some heavy elements' by next to nothing, and Bi's in Bi₂Se₃ by over half.", "The remaining notes are on the crystal's structure and ground state.", "The gap of an oxide of Zn, Cd, In or tetravalent Sn in r²SCAN is often half the real one."], "values": {"sites": {"La": {"Vzz_1e21_V_per_m2": -11.4, "asymmetry": 0.33, "Vzz_axis": "at 53° to its shortest bond (to O)", "isotope": "139La", "quadrupole_coupling_size_MHz": 56.8, "highest_NQR_line_MHz": 12.0}, "Zn": {"Vzz_1e21_V_per_m2": -0.61, "asymmetry": 0.35, "isotope": "67Zn", "quadrupole_coupling_size_MHz": 1.81, "highest_NQR_line_MHz": 0.532}, "Pt": {"Vzz_1e21_V_per_m2": null}, "O1": {"Vzz_1e21_V_per_m2": 12.2, "asymmetry": 0.05, "isotope": "17O", "quadrupole_coupling_size_MHz": 7.53, "highest_NQR_line_MHz": 2.26}, "O2": {"Vzz_1e21_V_per_m2": 12.1, "asymmetry": 0.07, "isotope": "17O", "quadrupole_coupling_size_MHz": 7.52, "highest_NQR_line_MHz": 2.25}, "O3": {"Vzz_1e21_V_per_m2": 12.2, "asymmetry": 0.09, "isotope": "17O", "quadrupole_coupling_size_MHz": 7.53, "highest_NQR_line_MHz": 2.25}}}, "structure": {"cell": {"a": 5.59, "b": 5.701, "c": 9.703, "beta": 125.2}, "sites": [["La", "4e", 0.2607, 0.0496, 0.7495], ["Zn", "2a", 0, 0, 0], ["Pt", "2d", 0.5, 0, 0.5], ["O", "4e", 0.1646, 0.0213, 0.2525], ["O", "4e", 0.2553, 0.7037, 0.0464], ["O", "4e", 0.3463, 0.2106, 0.0475]], "relaxed_in": "r²SCAN", "starting_structure": "a calculated one from the Open Quantum Materials Database"}, "ground_state": {"method": "r²SCAN", "program": "dft", "energy_above_hull_meV_per_atom": 0, "magnetic_order": "none"}, "notes_on_the_results": {"notes": ["In 10²¹ V/m², Vzz comes out as +0.98 (asymmetry 0.76) at Pt. That isn't given as a value, since it's what is left of large parts that cancel, on which our codes have disagreed."]}, "run_times": {"this_property": ["r²SCAN single point with electric field gradients (20 atoms, 150 k-points): 7 s on 16 vCPUs (AMD EPYC)."]}}